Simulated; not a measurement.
{"formula": "BiAtCl4", "space_group": "C2/c", "property": "orbital make-up of the electronic states", "method": {"name": "r²SCAN+rVV10, with Löwdin's projections of the states", "program": "our DFT code", "known_error": "In our tests on 61 crystals, our DFT code and VASP agreed within 0.05 eV on a centre and 1 point on a share nine times in ten, but another choice of orbitals often changes a share by 10 to 60% of itself, and typically moves a centre by 0.1 eV, or by 0.3 for an early metal's d and 0.7 for a metal's p."}, "notes": ["Our DFT code projects the states on free atoms' orbitals, made orthogonal by Löwdin's method, and our own script averages over energy, so counts and shares are approximate.", "A shell's centre is the mean energy of the middle 80% of its filled states, over all its element's atoms, and its marks are the means around their 10% and 90% points. Its count includes its share of the bonds, so a formally empty shell has one too.", "Energies are from the valence-band top, and states are counted down to −17 eV. A shell may have gaps between its marks, so its centre is a mean and needn't be a level. Weight in a distant band can pull a mark far out, and the centre too.", "The shares of the highest filled and the lowest empty state are means over any states that are degenerate with them. Those within 0.3 eV can differ, since a flatter band nearby can outweigh that state.", "The rest of the states lies in shells that aren't named, such as most elements' outer s, or in no orbital, as between the atoms.", "These states are calculated without spin–orbit coupling, which would split At 6p and Bi 6p.", "The remaining notes are on the crystal's structure and ground state.", "Nearly all the compounds of At from which the hull is built are copies of like elements' compounds, so a missing competing phase is likelier than usual.", "Spin–orbit coupling, left out unless a result names it, is strong in At. In our r²SCAN tests it raised four astatides' formation energies by 0.2 eV per At atom, lowered KAtF₄'s by as much, and narrowed the astatides' gaps by up to 0.9 eV.", "Without spin–orbit coupling, the gap in r²SCAN+rVV10 of a compound of Pb, Bi or Po can be far wider than the real one, as it is in PbTe and Bi₂Te₃.", "With spin–orbit coupling a gap in r²SCAN+rVV10 is usually too narrow, so it needn't be nearer the real one than the gap without."], "values": {"filled_shells": {"Bi 6s": {"electrons_per_atom": 2.0, "centre_eV": -9.84, "lower_mark_eV": -13.8, "upper_mark_eV": -2.5}, "Bi 6p": {"electrons_per_atom": 1.8, "centre_eV": null, "lower_mark_eV": null, "upper_mark_eV": -3.4}, "At 6p": {"electrons_per_atom": 4.7, "centre_eV": -1.06, "lower_mark_eV": -4.7, "upper_mark_eV": -0.1}, "Cl 3p": {"electrons_per_atom": 5.4, "centre_eV": -2.83, "lower_mark_eV": -4.7, "upper_mark_eV": -1.7}}, "shares_within_0.3_eV_of_the_valence_band_top_percent": {"At 6p": 79, "Cl 3p": 19, "Bi 6s": 1, "Bi 6p": 1, "the rest": 1}, "shares_within_0.3_eV_of_the_conduction_band_bottom_percent": {"At 6p": 52, "Cl 3p": 29, "Bi 6p": 12, "the rest": 7}, "shares_of_the_highest_filled_state_percent": {"At 6p": 73, "Cl 3p": 24, "Bi 6s": 2}, "shares_of_the_lowest_empty_state_percent": {"At 6p": 47, "Cl 3p": 26, "Bi 6p": 19, "the rest": 8}}, "structure": {"cell": {"a": 7.85, "b": 17.862, "c": 6.803, "beta": 98.17}, "sites": [["Bi", "4e", 0, 0.0566, 0.25], ["At", "4e", 0, 0.6605, 0.25], ["Cl", "8f", 0.1746, 0.166, 0.0852], ["Cl", "8f", 0.2066, 0.0482, 0.6063]], "relaxed_in": "r²SCAN+rVV10", "starting_structure": "a guess, made by putting other elements into another crystal's structure, with its cell estimated from like compounds, by learned potentials and a fit to DFT's volumes"}, "ground_state": {"method": "r²SCAN+rVV10", "program": "our DFT code", "energy_above_hull_meV_per_atom": 76, "magnetic_order": "none"}, "notes_on_the_results": {"notes": ["Part of Bi 6p lies far down, among the s bands, which pull its lower mark down to −15.3 eV, and can pull its centre too, which comes out at −5.61 eV, so neither is given as a value."]}, "run_times": {"this_property": ["Our DFT code, r²SCAN+rVV10 single point with density of states (12 atoms, 4×4×4 k-mesh, 576-point k-mesh for the density of states): 60 s on 16 vCPUs (Intel Xeon)."]}}